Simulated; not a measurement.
{"formula": "K2ScTiAs2O", "space_group": "Immm", "property": "magnetic ground state among collinear orders", "method": {"name": "r²SCAN", "program": "dft", "known_error": "On metals with no moment on V to Ni or in an f shell in our tests, it told rightly whether a magnet has a net moment or is an antiferromagnet in 4 of 7, gave moments to 7 of 18 that have no magnetic order, and made weak magnets' moments several times too large. Its competing phases and elements may have used any of our builds. Put on one zero, their energies agreed within 0.13 meV per atom in nine of ten, but about one magnetic run in fifty ended in another state."}, "notes": ["The moments are spins alone, and a site's is that within a sphere whose radius is about 0.4 of its atom's shortest bond.", "The polarisation is averaged over about 0.1 eV.", "r²SCAN can give a metal moments that are too large, or that the real one lacks, and can choose the wrong order."], "caution": "Some of these results are doubtful; see the notes after them.", "structure": {"cell": {"a": 4.186, "b": 4.332, "c": 17.055}, "sites": [["K", "4i", 0, 0, 0.3211], ["Sc", "2b", 0, 0.5, 0.5], ["Ti", "2d", 0.5, 0, 0.5], ["As", "4i", 0, 0, 0.1047], ["O", "2c", 0.5, 0.5, 0]], "relaxed_in": "r²SCAN", "starting_structure": "a calculated one from the Open Quantum Materials Database"}, "values": {"magnetic_order": "ferromagnetic", "kind_of_order_is_decided_in_this_method": false, "net_moment_μB_per_formula_unit": 0.96, "magnetisation_T": 0.072, "site_moments_μB": {"Sc": 0.05, "Ti": 0.61, "As": -0.04}, "spin_polarisation_at_fermi_level_percent": 81, "list_of_orders": [{"order": "parallel spins", "energy_meV_per_magnetic_atom": 0}, {"order": "spins opposed in none of the Ti–Ti pairs at 4.19 Å, none at 4.33 Å and all at 9.04 Å", "energy_meV_per_magnetic_atom": 0.3}, {"order": "spins opposed in half of the Ti–Ti pairs at 4.19 Å, none at 4.33 Å and 1/4 at 9.04 Å", "energy_meV_per_magnetic_atom": 9.3}, {"order": "spins opposed in all of the Ti–Ti pairs at 4.19 Å, none at 4.33 Å and half at 9.04 Å", "energy_meV_per_magnetic_atom": 23}]}, "ground_state": {"method": "r²SCAN", "program": "dft", "energy_above_hull_meV_per_atom": 45}, "notes_on_the_results": {"notes": ["By their coarse meshes of k-points, the list's energies can be several meV off.", "The magnetic order is undecided, since the lowest states are too close to rank with confidence. One of them has opposed spins and no net moment, and the values are for another. The pairs that O bridges at over 140° are Ti–O–Ti at 4.19 Å (180°).", "This is the lowest state found from seven collinear starts. The list's distances and energies, per Ti, are from rougher runs with fewer k-points, on the structure relaxed from parallel spins. With the full k-points, and relaxed only where that promised a gain, the best other state lies 0.3 meV per Ti higher. The list leaves out further states, from +34 up."]}}